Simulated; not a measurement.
{"series": "Knocking Si, kicked without its ligands, off Si(111), with one H on each top Si atom, along the normal, after a modification (added HCl)", "what_changes": "the coverage, and with it the site", "about": "These values are gathered from the members' own records, and the series may have further members that aren't given here. A pair of members is compared in the methods that have both. The methods disagree on it if two put it in opposite orders, each by more than any stated margin, and it's otherwise too close to tell if one is within that margin. Signs are counted likewise. A percentage is null where the mean size is within the margin. Agreement between methods doesn't show that they're right.", "quantities": [{"quantity": "the least kick that takes it off, in eV", "methods_and_checks": ["Molecular dynamics in r²SCAN in VASP, on few k-points, with each threshold found to within 3%. Where surfaces are compared, each has one site, chosen for its few bonds to the host, and beside a foreign atom if any is. It needn't be the easiest site. A group's atoms all get the same velocity, and the threshold for a recoil of just one of them could be quite different. A sample was searched again in other functionals. Three thresholds in r²SCAN were checked against electron-beam damage. A threshold's largest part is the energy to free an atom, which was checked by 24 elements' cohesive energies, without zero-point or spin–orbit terms. In r²SCAN those are a mean of 0.36 eV (6%) off, and the differences between elements 0.51 eV (25%), of which 94% have the right sign. The three thresholds meet the marks that were set beforehand, but those differences miss theirs, of 20%, so a comparison between elemental solids is rough."], "members": [{"member": "3 in the cell, or 2.6 per nm²: Si from atom 75, with 4 bonds to Cl and Si", "note": "SiCl₃ leaves. Its own record lists doubts.", "r²SCAN": 4.61}, {"member": "6 in the cell, or 5.2 per nm²: Si from atom 53, with 4 bonds to Cl, H and Si", "note": "SiHCl₂ leaves.", "r²SCAN": 4.5}]}, {"quantity": "the frozen removal energy, in eV", "methods_and_checks": ["In VASP, on few k-points. The energy to take the kicked atoms far away with every atom frozen, theirs and the slab's, as single points on the r²SCAN structure. The slab and the free atoms are each neutral, and each the lowest that a few starting spins led to. The other methods start from r²SCAN's electronic states, and only rVV10 has long-range dispersion. Nothing relaxes, so it's more than a desorption energy. It can't be measured."], "members": [{"member": "3 in the cell, or 2.6 per nm²: Si from atom 75, with 4 bonds to Cl and Si", "note": "Its own record lists doubts.", "r²SCAN": 12.29, "r²SCAN+rVV10": 12.42, "PBEsol": 12.32, "RPBE": 11.17, "HSE06": 12.57}, {"member": "6 in the cell, or 5.2 per nm²: Si from atom 53, with 4 bonds to Cl, H and Si", "r²SCAN": 12.3, "r²SCAN+rVV10": 12.41, "PBEsol": 12.31, "RPBE": 11.4, "HSE06": 12.54}], "agreement": {"margin": 0.1, "all methods": {"on_each_member's_sign": {"agree": 2, "disagree": 0}, "on_each_pair's_order": {"agree": 0, "disagree": 0, "too_close_to_tell": 1}}, "r²SCAN+rVV10 against r²SCAN": {"on_each_member's_sign": {"agree": 2, "disagree": 0}, "on_each_pair's_order": {"agree": 0, "disagree": 0, "too_close_to_tell": 1}, "mean_difference": 0.12, "mean_absolute_difference_as_percent_of_the_mean_size": 1.0, "mean_absolute_difference_in_changes_between_members_as_percent_of_their_mean_size": null}, "PBEsol against r²SCAN": {"on_each_member's_sign": {"agree": 2, "disagree": 0}, "on_each_pair's_order": {"agree": 0, "disagree": 0, "too_close_to_tell": 1}, "mean_difference": 0.02, "mean_absolute_difference_as_percent_of_the_mean_size": 0.2, "mean_absolute_difference_in_changes_between_members_as_percent_of_their_mean_size": null}, "RPBE against r²SCAN": {"on_each_member's_sign": {"agree": 2, "disagree": 0}, "on_each_pair's_order": {"agree": 0, "disagree": 0, "too_close_to_tell": 1}, "mean_difference": -1.01, "mean_absolute_difference_as_percent_of_the_mean_size": 8.2, "mean_absolute_difference_in_changes_between_members_as_percent_of_their_mean_size": null}, "HSE06 against r²SCAN": {"on_each_member's_sign": {"agree": 2, "disagree": 0}, "on_each_pair's_order": {"agree": 0, "disagree": 0, "too_close_to_tell": 1}, "mean_difference": 0.26, "mean_absolute_difference_as_percent_of_the_mean_size": 2.1, "mean_absolute_difference_in_changes_between_members_as_percent_of_their_mean_size": null}}}]}